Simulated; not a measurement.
{"formula": "Mg3Rh", "space_group": "P6_3/mmc", "property": "orbital make-up of the electronic states", "method": {"name": "r²SCAN, with Löwdin's projections of the states", "program": "our DFT code", "known_error": "In our tests on 61 crystals, our DFT code and VASP agreed within 0.05 eV on a centre and 1 point on a share nine times in ten, but another choice of orbitals often changes a share by 10 to 60% of itself, and typically moves a centre by 0.1 eV, or by 0.3 for an early metal's d and 0.7 for a metal's p."}, "notes": ["Our DFT code projects the states on free atoms' orbitals, made orthogonal by Löwdin's method, and our own script averages over energy, so counts and shares are approximate.", "A shell's centre is the mean energy of the middle 80% of its filled states, over all its element's atoms, and its marks are the means around their 10% and 90% points. Its count includes its share of the bonds, so a formally empty shell has one too.", "Energies are from the Fermi level, and states are counted down to −12 eV. A shell may have gaps between its marks, so its centre is a mean and needn't be a level. Weight in a distant band can pull a mark far out, and the centre too.", "Densities of states are of both spins, and are converged to about 5%, except beside narrow peaks and in dips. Those at the Fermi level are averaged over about 0.1 eV, so beside a steep edge they take in its tail."], "caution": "Some of these results are doubtful; see the notes after them.", "structure": {"cell": {"a": 4.58, "c": 8.193}, "sites": [["Mg", "2b", 0, 0, 0.25], ["Mg", "4f", "1/3", "2/3", 0.5769], ["Rh", "2c", "1/3", "2/3", 0.25]], "relaxed_in": "r²SCAN", "starting_structure": "a calculated one from the Alexandria database"}, "values": {"filled_shells": {"Rh 4d": {"electrons_per_atom": 9.1, "centre_eV": -2.11, "lower_mark_eV": -3.1, "upper_mark_eV": -1.3}}, "states_at_the_fermi_level_per_eV_per_atom": 0.37, "mean_states_per_eV_per_atom_in_ranges_from_the_fermi_level": {"−1.5 to 0 eV": 0.41, "−0.3 to 0 eV": 0.37, "0 to 0.3 eV": 0.38, "0 to 1.5 eV": 0.39}, "shares_at_the_fermi_level_percent": {"Rh 4d": 21, "the rest": 79}, "states_at_the_fermi_level_per_eV_per_atom_of_its_element": {"Rh 4d": 0.31}}, "ground_state": {"method": "r²SCAN", "program": "our DFT code", "energy_above_hull_meV_per_atom": 23, "magnetic_order": "none"}, "notes_on_the_results": {"notes": ["Within 1.5 eV of the Fermi level the density of states, per eV and atom and averaged over about 0.1 eV, is highest (0.85) at the lower end of that range. Within 1.5 eV of the Fermi level it is lowest (0.24) at −1.10 eV.", "The rest of the states lies in shells that aren't named, such as most elements' outer s, or in no orbital, as between the atoms. At the Fermi level it is so large that the named shells are a poor description. Most metals' empty p shells aren't projected on, so their neighbours' counts and shares take in part of that weight.", "The remaining notes are on the crystal's structure and ground state.", "Another structure of this formula, a measured one (COD 7222583) in space group P6_3cm, lies 17 meV per atom below the crystal."]}, "run_times": {"this_property": ["Our DFT code, r²SCAN single point with density of states (8 atoms, 405 k-points, 2,312-point k-mesh for the density of states): 47 s on 4 vCPUs (Intel Xeon)."]}}